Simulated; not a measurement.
{"formula": "PdSe", "space_group": "P4_2/mbc", "property": "the paramagnet's gap, local moments and mass enhancement, from its d electrons' repulsion", "method": {"name": "DFT+DMFT, starting from the crystal as relaxed in r²SCAN", "program": "w2dynamics 1.1.5; Quantum ESPRESSO 7.5; TRIQS 4.0.2", "settings": {"double_counting": "fixed", "bands": "pbesol", "kelvin": 600, "anion_u": true}, "run_in": "PBEsol+DMFT at 600 K with a fixed double counting", "by_quantity": ["band gap: PBEsol+DMFT at 600 K with a fixed double counting, paramagnetic"], "in_general": "Dynamical mean-field theory solves open d shells' density–density repulsion by quantum Monte Carlo, without magnetic order, spin–orbit coupling or correlations between atoms. It starts from DFT, with a fixed U lowering anions' p levels. U is from linear response (±0.5 eV), and J 70% of the atom's. Gaps are mostly within 1 eV of measurement (Fe₂O₃'s is nearly doubled), γ within about threefold. Some Mott insulators stay metallic. This calculation starts from PBEsol's bands. In our tests its gaps on r²SCAN's and PBEsol's bands differed by up to about 0.8 eV, either way. On r²SCAN's its γ was lower in 9 of 10 metals, typically by 15%, and so further below measurement in 8. On r²SCAN's bands over a third of the high-spin oxides of Mn, Fe and Co didn't settle, and so got no values. On PBEsol's, the fluoride MnF₂'s gap is 2 to 4 eV too narrow. Quantum ESPRESSO gives the bands and U. TRIQS gives the orbitals and lattice sums, and w2dynamics the Monte Carlo, which TRIQS repeats. Our own scripts run the loop, fit the self-energy, and derive gaps, masses and γ.", "caveats": ["A broad band may give none, though it holds many states. The gap is found from a self-energy that is continued from imaginary frequencies, so gaps that differ by under about 0.4 eV may differ only by noise.", "Hund's coupling, the double counting and the use of a U on anions were chosen here to suit measured gaps, masses and heat capacities, perhaps including this crystal's."]}, "caution": "Some of these results are doubtful; see the notes after them.", "structure": {"cell": {"a": 11.688, "c": 7.057}, "sites": [["Pd", "8g", 0.1128, 0.6128, 0.25], ["Pd", "8h", 0.0448, 0.1303, 0], ["Pd", "8h", 0.2314, 0.3578, 0], ["Se", "8g", 0.4036, 0.9036, 0.25], ["Se", "16i", 0.1103, 0.823, 0.2245]], "relaxed_in": "r²SCAN", "starting_structure": "a measured one from the Crystallography Open Database"}, "values": {"paramagnet's_state_by_DMFT_(insulator_semimetal_bad_metal_damped_metal_or_Fermi_liquid)": "insulator", "paramagnet's_gap_by_DMFT_in_eV": 0.4, "magnetic_ions'_share_of_the_states_at_the_poorer_edge_of_the_gap_by_DMFT_taken_as_0_if_there_is_no_gap_or_a_wide_band_sets_it_in_%": 0, "mass_enhancement_by_DMFT": null, "electronic_heat_capacity_coefficient_γ_by_DMFT_per_formula_unit_in_mJ/(mol_K²)": null, "paramagnet's_largest_lasting_local_moment_along_one_axis_by_DMFT_in_μB": 0, "largest_instantaneous_local_moment_along_one_axis_by_DMFT_in_μB": 0.82}, "notes_on_the_results": {"notes": ["DFT+DMFT of the paramagnet at 600 K, by w2dynamics and TRIQS on Quantum ESPRESSO's PBEsol bands without spin. The p levels are lowered by a fixed U, from linear response in other compounds: 3 eV on Se. The d shells have U from linear response and J at 70% of the free atom's: 5.2 and 0.70 eV for Pd1; 5.2 and 0.70 eV for Pd2; 5.2 and 0.70 eV for Pd3. The double counting is fixed at the bands' own d counts, which holds the shells near those, in place of the density's feedback.", "The paramagnet is an insulator, with a gap of 0.4 eV, where the bands have a gap of 0.3 eV. In their nearest 0.5 eV, the main bodies of states are 16% Pd1 d, 19% Pd2 d and 16% Pd3 d on the filled side and 16% Pd1 d, 19% Pd2 d and 10% Pd3 d on the empty one. They begin 0.2 eV further apart than the gap's edges, so the few states that set it may be of another kind.", "Pd1's d shell holds 9.20 electrons with its share of the bonds (9.14 in the bands), and that number fluctuates by ±0.64. Electrons in each orbital, lowest level first (x and y lie about along the site's four shortest bonds): dxy 1.97; mixed 1.96; mixed 1.96; dz² 1.97; dx²−y² 1.34.", "Pd1's moment is 0.82 μB at any instant, as a root mean square along one axis, and 0.00 μB of that lasts rather than being screened. Its d states peak at about −2.0 eV from the middle of the gap.", "Pd2's d shell holds 9.21 electrons with its share of the bonds (9.14 in the bands), and that number fluctuates by ±0.64. Electrons in each orbital, lowest level first (x and y lie about along the site's four shortest bonds): dxy 1.96; mixed 1.96; mixed 1.97; dz² 1.96; dx²−y² 1.36.", "Pd2's moment is 0.82 μB at any instant, as a root mean square along one axis, and 0.00 μB of that lasts rather than being screened. Its d states peak at about −2.0 eV from the middle of the gap.", "Pd3's d shell holds 9.20 electrons with its share of the bonds (9.13 in the bands), and that number fluctuates by ±0.65. Electrons in each orbital, lowest level first (x and y lie about along the site's four shortest bonds): dxy 1.96; mixed 1.96; mixed 1.97; dz² 1.95; dx²−y² 1.35.", "Pd3's moment is 0.82 μB at any instant, as a root mean square along one axis, and 0.00 μB of that lasts rather than being screened. Its d states peak at about −2.0 eV from the middle of the gap. Peaks that lie over 1 eV away are rough, and may merge. A broad band may give none, though it holds many states. The gap is found from a self-energy that is continued from imaginary frequencies, so gaps that differ by under about 0.4 eV may differ only by noise."], "on_the_method": {"caveats": ["In their nearest 0.5 eV, the main bodies of states are 16% Pd1 d, 19% Pd2 d and 16% Pd3 d on the filled side and 16% Pd1 d, 19% Pd2 d and 10% Pd3 d on the empty one. They begin 0.2 eV further apart than the gap's edges, so the few states that set it may be of another kind."]}}, "run_times": {"this_calculation": ["Quantum ESPRESSO, DFPT@PBEsol linear-response Hubbard U with its ground state (48 atoms, 3 perturbed atoms, coarse k- and q-meshes): 50 min on 16 vCPUs (Intel Xeon)."]}}